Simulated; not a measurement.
{"formula": "Ba2NpO2N2", "space_group": "I4/mmm", "property": "relaxed structure and formation energy", "method": {"name": "r²SCAN", "program": "dft", "known_error": "On compounds of Pa to Cm in our tests, with or without rVV10, it missed over 50 measured formation enthalpies by 0.07 to 0.08 eV per atom and 147 volumes by 2.2% on average."}, "notes": ["A learned potential took the relaxation's first steps, and DFT finished it. No distortion of lower symmetry was looked for, except any that an order of spins or orbitals brings, so the crystal may be unstable against one.", "The values with spin–orbit coupling rest on a further run, with no atom moved and the spins started along c. All the others leave it out. With Pa to Cm we haven't tested the coupling's effect on the formation energy against measurement, and it can differ much between functionals and between programs.", "The hull is built from a list of measured and predicted phases of these elements, in the same method. Most of those were relaxed by a learned potential and then loosely by DFT, which in a few left the potential's cell as it was.", "In our tests the cohesive energies of Th to Cm missed by up to 1 eV per atom.", "The formation energy is relative to bcc Ba, α-Np, O₂ molecules and N₂ molecules.", "Our list of phases has no other structure of this formula, so none was compared.", "A partly filled 5f shell has several states in r²SCAN, and a calculation can end in one that is up to 0.1 eV per atom above the lowest, with another gap and another ranking of the magnetic orders.", "The moments on neptunium are the spins alone, without the orbital moment, which opposes the spin and is usually as large or larger. The real moments on neptunium, and their order, may be quite different, or they may vanish.", "Neptunium has no stable isotope, so this crystal is radioactive.", "With spin–orbit coupling a gap in r²SCAN is usually too narrow, so it needn't be nearer the real one than the gap without.", "r²SCAN can choose the wrong magnetic order, or give one to a crystal that really has none."], "values": {"formation_energy_eV_per_atom": -2.248, "energy_above_hull_meV_per_atom": 0, "cohesive_energy_eV_per_atom": 5.63, "band_gap_eV": 1.13, "gap_is_direct": true, "least_direct_gap_eV": 1.13, "density_g_per_cm3": 7.64, "volume_Å3_per_atom": 17.74, "magnetic_order": "antiferromagnetic", "kind_of_order_is_decided_in_this_method": true, "net_moment_μB_per_formula_unit": 0.0, "formation_energy_with_spin_orbit_eV_per_atom": -2.279, "band_gap_with_spin_orbit_eV": 0.81, "dimensions_of_bonding": 3, "is_polar": false, "nearest_neighbours_Å": {"Np–N": 2.12, "Np–O": 2.18, "Ba–O": 2.69}, "neighbours": {"Ba": "5 O (1 at 2.69 and 4 at 3.00 Å) and 4 N at 2.95 Å", "Np": "4 N at 2.12 Å and 2 O at 2.18 Å [NpN₄O₂ octahedron]", "O": "1 Np at 2.18 Å and 5 Ba (1 at 2.69 and 4 at 3.00 Å)", "N": "2 Np at 2.12 Å (180° apart) and 4 Ba at 2.95 Å"}, "shortest_distances_of_other_pairs_Å": {"Ba–Np": 3.63}, "lowest_mixture_of_other_formulas": [{"formula": "Ba3Np4N9", "space_group": "R-3m", "share_of_atoms": 0.352, "formation_energy_eV_per_atom": -1.346, "structure_is_by_analogy": true}, {"formula": "BaNpO3", "space_group": "Pnma", "share_of_atoms": 0.275, "formation_energy_eV_per_atom": -3.433, "structure_is_by_analogy": true}, {"formula": "BaO", "space_group": "Fm-3m", "share_of_atoms": 0.242, "formation_energy_eV_per_atom": -2.759, "structure_is_from": "the Materials Project"}, {"formula": "BaN2", "space_group": "C2/c", "share_of_atoms": 0.132, "formation_energy_eV_per_atom": -0.68, "structure_is_from": "the Materials Project"}], "energy_above_that_mixture_meV_per_atom": -75}, "structure": {"cell": {"a": 4.241, "c": 13.815}, "sites": [["Ba", "4e", 0, 0, 0.352], ["Np", "2a", 0, 0, 0], ["O", "4e", 0, 0, 0.1575], ["N", "4c", 0, 0.5, 0]], "relaxed_in": "r²SCAN", "before_relaxation": {"source": "a guess, made by putting other elements into another crystal's structure, and relaxing or resizing it with learned potentials", "space_group": "I4/mmm", "cell": {"a": 4.248, "c": 13.781}, "sites": [["Ba", "4e", 0, 0, 0.352], ["Np", "2a", 0, 0, 0], ["O", "4e", 0, 0, 0.1577], ["N", "4c", 0, 0.5, 0]]}}, "notes_on_the_results": {"notes": ["Through its 5 O and 4 N, Ba shares faces with 5 Ba and 4 Np, edges with 4 Ba, and corners with 8 Ba and 1 Np. Through its 2 O and 4 N, Np shares faces with 8 Ba, and corners with 2 Ba and 4 Np (Np–N–Np 180°).", "The relaxed crystal is itself among the listed phases, one built by analogy with a form of Ba₂UO₂N₂.", "Its gap is called direct or indirect in the zone of the magnetic cell, which is twice as large as the crystal's primitive cell and folds its bands. r²SCAN puts the filled 5f levels of neptunium too high and the empty ones too low, so the real gap may be much wider than r²SCAN's."]}, "run_times": {"relaxation_and_ground_state": ["The learned potential PET-OMat, first guess at the structure, which DFT may not use (7 atoms): 8 s on 4 vCPUs (AMD EPYC).", "r²SCAN single point, 13 runs: from 9 s (7 atoms, 147 k-points, light settings) to 59 s (14 atoms, 128 k-points, spin-polarised, light settings) on 4 vCPUs (Intel Xeon), summing to 6.1 min.", "r²SCAN single point, 5 runs (14 atoms, spin-polarised): from 9 s (100 k-points, light settings) to 42 s (144 k-points, light settings) on 16 vCPUs, summing to 2.0 min.", "r²SCAN relaxation, 2 runs (7 atoms, 147 k-points, spin-polarised): 90 s (7 steps) and 2.6 min (8 steps) on 4 vCPUs (Intel Xeon).", "r²SCAN single point with band energies, 2 runs (14 atoms, 160 k-points, spin-polarised): 28 s (bands at 15 k-points) and 33 s (bands at 63 k-points) on 16 vCPUs (Intel Xeon).", "r²SCAN single point with band energies (14 atoms, 36 k-points, bands at 9 k-points, spin-polarised): 68 s on 4 vCPUs (Intel Xeon).", "r²SCAN+SOC single point with band energies, 2 runs (14 atoms, 36 k-points): 44 s (bands at 9 k-points) and 5.2 min (with a search for the band edges over many further k-points) on 16 vCPUs.", "Together these used 3.1 vCPU-hours."]}}